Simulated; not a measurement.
{"formula": "Sc2PtCu", "space_group": "Fm-3m", "property": "orbital make-up of the electronic states", "method": {"name": "r²SCAN, with Löwdin's projections of the states", "program": "our DFT code", "known_error": "In our tests on 61 crystals, our DFT code and VASP agreed within 0.05 eV on a centre and 1 point on a share nine times in ten, but another choice of orbitals often changes a share by 10 to 60% of itself, and typically moves a centre by 0.1 eV, or by 0.3 for an early metal's d and 0.7 for a metal's p."}, "notes": ["Our DFT code projects the states on free atoms' orbitals, made orthogonal by Löwdin's method, and our own script averages over energy, so counts and shares are approximate.", "A shell's centre is the mean energy of the middle 80% of its filled states, over all its element's atoms, and its marks are the means around their 10% and 90% points. Its count includes its share of the bonds, so a formally empty shell has one too.", "Energies are from the Fermi level, and states are counted down to −12 eV, or −17 for Sc 3d. A shell may have gaps between its marks, so its centre is a mean and needn't be a level. Weight in a distant band can pull a mark far out, and the centre too.", "Densities of states are of both spins, and are converged to about 5%, except beside narrow peaks and in dips. Those at the Fermi level are averaged over about 0.1 eV, so beside a steep edge they take in its tail.", "The rest of the states lies in shells that aren't named, such as most elements' outer s, or in no orbital, as between the atoms. Most metals' empty p shells aren't projected on, so their neighbours' counts and shares take in part of that weight.", "The d shell of Sc is wide enough to take in part of the neighbours' states, so its weight in the filled states and at the Fermi level can be too high.", "These states are calculated without spin–orbit coupling, which would split Pt 5d."], "structure": {"cell": {"a": 6.517}, "sites": [["Sc", "8c", 0.25, 0.25, 0.25], ["Pt", "4a", 0, 0, 0], ["Cu", "4b", 0.5, 0.5, 0.5]], "relaxed_in": "r²SCAN", "starting_structure": "a calculated one from the Alexandria database"}, "values": {"filled_shells": {"Sc 3d": {"electrons_per_atom": 1.9, "centre_eV": -2.48, "lower_mark_eV": -4.8, "upper_mark_eV": -0.3}, "Pt 5d": {"electrons_per_atom": 9.0, "centre_eV": -3.97, "lower_mark_eV": -4.7, "upper_mark_eV": -2.7}, "Cu 3d": {"electrons_per_atom": 9.7, "centre_eV": -3.24, "lower_mark_eV": -4.1, "upper_mark_eV": -2.6}}, "states_at_the_fermi_level_per_eV_per_atom": 0.59, "mean_states_per_eV_per_atom_in_ranges_from_the_fermi_level": {"−1.5 to 0 eV": 0.49, "−0.3 to 0 eV": 0.59, "0 to 0.3 eV": 0.6, "0 to 1.5 eV": 0.96}, "shares_at_the_fermi_level_percent": {"Sc 3d": 54, "Pt 5d": 7, "Cu 3d": 5, "the rest": 33}, "states_at_the_fermi_level_per_eV_per_atom_of_its_element": {"Sc 3d": 0.64, "Pt 5d": 0.18, "Cu 3d": 0.12}}, "ground_state": {"method": "r²SCAN", "program": "our DFT code", "energy_above_hull_meV_per_atom": 0, "magnetic_order": "none"}, "notes_on_the_results": {"notes": ["Within 1.5 eV of the Fermi level the density of states, per eV and atom and averaged over about 0.1 eV, is highest (1.69) at the upper end of that range. Within 1.5 eV of the Fermi level it is lowest (0.17) at the lower end of that range."]}, "run_times": {"this_property": ["Our DFT code, r²SCAN single point with density of states (4 atoms, 10×10×10 k-mesh, 18×18×18 k-mesh for the density of states): 12 s on 4 vCPUs (AMD EPYC)."]}}